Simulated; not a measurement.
{"formula": "MgZr2Al", "space_group": "P4/mmm", "property": "Bader charges", "method": {"name": "r²SCAN, with Bader's analysis of the density", "program": "our DFT code", "known_error": "In our tests on over 100 crystals, our DFT code's and VASP's mean charges of an element differed by 0.01 e in the median, and by about 0.3 e at most, in perchlorates, where our DFT code's match a calculation with all the electrons."}, "notes": ["A Bader charge is not an oxidation state: in a salt it's usually smaller, and in an alloy it also counts how the atoms share the space.", "Our own script averages the atoms' charges, and gives any maximum of the density on a bond between two like atoms of a non-metal or metalloid to those atoms.", "Electrons between the atoms, as in an electride, count as an atom's unless the density has a maximum there."], "structure": {"cell": {"a": 4.4, "c": 4.226}, "sites": [["Mg", "1a", 0, 0, 0], ["Zr", "2e", 0, 0.5, 0.5], ["Al", "1c", 0.5, 0.5, 0]], "relaxed_in": "r²SCAN", "starting_structure": "a calculated one from the Alexandria database"}, "values": {"mean_charges_e": {"Mg": 1.43, "Zr": 0.13, "Al": -1.69}, "mean_basin_volumes_Å3": {"Mg": 6.6, "Zr": 23.1, "Al": 29.0}}, "ground_state": {"method": "r²SCAN", "program": "our DFT code", "energy_above_hull_meV_per_atom": 95, "magnetic_order": "none"}, "run_times": {"this_property": ["Our DFT code, r²SCAN single point with Bader charges (4 atoms, 2,592 k-points): 26 s on 4 vCPUs (Intel Xeon)."]}}